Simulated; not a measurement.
{"film": "amorphous Ga–Zn oxide (Ga:Zn = 1:2)", "defect": "one added H", "series": "Added H atoms in amorphous Ga–Zn oxide (Ga:Zn = 1:2), from site to site", "method": "Plane-wave PAW DFT in our DFT code, at the one k-point (¼, ¼, ¼) and at the film's own fixed lattice. r²SCAN found the structures, with the middle of a smooth cutoff at 330 eV in the searches and then at 540 eV. HSE06, DD-PBE0 and HISS are single points at those structures, at 510 eV. DD-PBE0 has 1/ε∞ = 0.302 of exact exchange, by the film's calculated ε∞, and HISS is a double range-separated hybrid. An even number of electrons was relaxed without spin, and then tested for a lower magnetic state in r²SCAN, but in the hybrids only at saddles with a narrow gap. \"HSE06, relaxed\" is no single point, but has each structure converged again in HSE06. At each charge DFT relaxed starting structures about the site, and for a full shell that stayed there a learned potential proposed more. The lowest form at the site was taken, which needn't be the lowest in the cell. Where hops were searched, it then settled, step by step, into any lower minimum that it reaches with its electrons kept, either over less than 0.2 eV or, if that minimum is no hop away, by a way no higher than its lowest hop. Values are for the settled form unless they say otherwise. H was searched throughout one sphere, of radius 3.5 Å about an O, so its forms lie at different places. At +1 it's a hydroxyl. At −1 it was searched as H⁻ on metal, and separately as a hydroxyl beside two electrons that metals trap within 4.2 Å of the H, and a level takes the lower of those in each method unless it says otherwise. That second search mostly began by drawing two metals together as the O between them made way. It had no learned potential, hops or settling, so how fast its form arises is unknown, and charge 0 wasn't started from it. A formation energy has the Fermi level at the conduction edge, counts O from ½O₂ and H from ½H₂ at rest, and has Kumagai and Oba's correction for a charge's images. A level (q/q′) is the Fermi level at which those charges tie. Levels are counted from the same method's conduction edge in the perfect cell, with its atoms at rest, so a negative one is in the gap and a positive one in the band. That edge is at Γ, from a 2×2×2 mesh. Electrons that spread over more than a quarter of the atoms are the band's, and give no value. Atoms' shares and charges, lengths and harmonic wavenumbers are r²SCAN's. A free energy adds the ideal gas and three modes for each atom that comes or goes, and no other change in the film's vibrations or edges. To see whether the glass itself had relaxed, each full shell's form was undone, with any missing O put back in the best of up to 25 holes. A form one hop away wasn't, and may include such a gain. It's the end of one of the lowest few hops, and others may end lower. In, Ga and Zn count as bonded to O within 2.65, 2.35 and 2.5 Å, and to H within 2.45, 2.2 and 2.25. A bond to O is broken or made if it passes that by 0.15 Å on both sides. Coordinates are in Å from the O, the vacant site, the H or the middle of two H.", "film's_making": "The film is modelled by 7 cubic, periodic and stoichiometric cells of 156 atoms, with no surface and no hydrogen of their own. A learned potential cooled each from a melt, at 30 K/ps from 1,900 to 700 K, at no pressure. Most compositions were cooled more slowly, but those like this one then tend to crystallise. 1 more of this film's cells was dropped for beginning to crystallise. r²SCAN relaxed the cells to zero pressure, though a cube keeps a shear stress of about 1 GPa, and aged them: it put a vacancy (neutral, and +2) or a proton at each O, or a hydride beside each metal atom, relaxed, undid that and relaxed again, and kept any form that was over 0.04 eV lower with no O–O or metal–metal bond. A wider search can still find lower ones. A sputtered or ALD film isn't made so, and its structure may differ.", "known_errors": "At 34 sites r²SCAN's search was repeated with twice the effort and another seed. Of their 60 forms, 49 kept their energy within 0.05 eV. Seven came out lower, by up to 0.4 eV (about 30% of r²SCAN's gap), and four higher, by up to 0.75. Forms in five compositions were relaxed again in cells eight times as large, in r²SCAN at the lower cutoff and with no new search. Some bare vacancies then gave their electrons to the band, and fell by 0.4 to 1.5 eV (30% of r²SCAN's gap or more), so the small cell can hold forms that a film wouldn't. They were all three neutral ones whose filled level lay within 0.3 eV of the conduction edge, three of 13 from there to 0.7, and seven of nine at +1 within 0.6, but none of 13 deeper forms. With electrons kept at the defect, 39 levels moved by 0.05 eV (root mean square; 4% of that gap), and 81 formation energies by 0.06, but 20 others, in which more than five atoms move over 0.5 Å, by 0.18 (15%). At the same structures, 16 r²SCAN levels differed in VASP by 0.04 eV, and 40 formation energies by 0.07 (root mean squares; 3 and 5% of the gap). From each method's conduction edge, 29 levels lay on average 0.57 eV higher in r²SCAN than in the RPA with G₀W₀'s edge, and 0.40 higher in HSE06 (19 and 14% of G₀W₀'s gap). DD-PBE0's and HISS's differed from the RPA's by 2 and 5% of it (root mean squares), though their gaps are 17% wider. Those tests were made before the hydroxyl was searched at −1. With about twice the starts its energy stayed within 0.05 eV at 17 of 24 sites, fell at six, by up to 0.3 eV (about 25% of r²SCAN's gap), and rose at one, by 0.4. A site then also starts from the whole cell's other minima, which lowered about one in eight, by a median of 0.3 eV and up to 1.2. Others may be missed by as much. In cells eight times as large, 20 forms with two electrons trapped beside one H were relaxed again too. Five of the nine whose filled level lay over r²SCAN's conduction edge or within 0.3 eV of it gave them to the band, but none of 11 deeper ones. With their electrons kept, their levels moved by 0.05 eV (root mean square; 3% of r²SCAN's gap). With the hydroxyl, 13 r²SCAN levels differed in VASP by 0.02 eV (2% of the gap), and 11 lay on average 0.57 eV over the RPA's, HSE06's 0.36 over, DD-PBE0's 0.04 under and HISS's 0.06 over (19, 12, 1 and 2% of G₀W₀'s gap). The correction for images puts its whole charge at the H, which by a model of two point charges lowers its level by about 0.02 eV.", "lab_check": "We found no measured thermodynamic level or formation energy of this defect in an amorphous film, so those and their trends with composition are unchecked. r²SCAN and HSE06 make H a shallow donor in crystalline ZnO, In₂O₃ and β-Ga₂O₃, as H or muonium is observed to be, while DD-PBE0 and HISS put its (+1/−1) level 0.3 eV under β-Ga₂O₃'s conduction edge. In dense amorphous InGaZnO₄ each method makes the lowest H⁺ stabler than the lowest H⁻ up to the conduction edge, in all eight cells, and in HSE06 no neutral atom was stable at any of 58 sites, as measured carriers and muons imply. A hydroxyl beside two trapped electrons, which was searched after that check, is stabler than the cell's lowest H⁺ at the edge in one of them in DD-PBE0 and HISS, and in none in r²SCAN or HSE06. With no bar set, H⁻'s filled level there (at the 50 or so sites where it stood out from the valence band) was on average 27% shallower in HSE06 than a measured state that grows with H but may be OH's, and 3 to 6% deeper in HISS and DD-PBE0. Five of hydrogen's harmonic wavenumbers in crystalline ZnO and In₂O₃ were 5.3% from measured ones in r²SCAN (root mean square, with the stretches' anharmonicity taken out), which just misses our bar of 5%. HSE06's gap of amorphous InGaZnO₄ is 21% under measured ones, and DD-PBE0's and HISS's are 8 to 9% over.", "cell": {"atoms": "Ga24 Zn48 O84", "side_Å": 12.56, "film's_density_g/cm³": 5.14}, "site": "cell 4, site 75, an O that was chosen at random, apart from its cell's others, but its defect then led to a lower form of the cell, in which it needn't be a typical one", "cell's_gap_eV": {"r²SCAN": 1.53, "HSE06": 2.76, "DD-PBE0": 3.97, "HISS": 3.65, "HSE06, relaxed": 2.77}, "calculated_static_permittivity_in_the_correction": 10.6, "charges": [{"charge": "+1", "starting_structures": "54, of which 14 went to another place or bonding", "hydrogen_is": "a hydroxyl", "hydrogen": [{"nearest_O_Å": 0.984, "next_O_Å": 1.89, "between_those_O_Å": 2.87, "nearest_O's_metals": "Ga at 1.91 Å (4 O), Zn at 2.02 Å (4 O)", "Bader_charge_e": 0.61}], "from_the_chosen_site_Å": 3.66, "film's_change": {"furthest_move": "Zn by 1.11 Å", "move_over_0.5_Å": "3 Zn and 4 O", "bonds_broken": "4 Zn–O", "bonds_made": "5 Zn–O"}, "atoms_within_3.5_Å_xyz": "H 0.00 0.00 0.00; O -0.47 -0.53 -0.68; O 0.84 0.86 1.46; Ga -0.77 -2.33 -0.10; Zn -0.99 0.61 -2.26; Zn -0.81 0.80 2.58; Ga 2.31 -0.11 1.92; O 2.94 -0.88 0.34; O -1.99 2.16 -1.26; O -2.63 0.75 1.81; O 0.87 -3.15 0.34; Zn 1.58 2.66 1.19; O 0.39 2.02 -2.69; O -1.88 -2.51 1.30; Zn -0.33 3.20 -1.12; Ga 2.38 -2.47 -0.43; Zn -3.15 1.45 0.13", "H's_wavenumbers_cm⁻¹": [3361, 1183, 724], "formation_energy_eV": {"r²SCAN": -0.87, "HSE06": -0.6, "DD-PBE0": -0.09, "HISS": -0.17, "HSE06, relaxed": -0.59}, "of_which_the_images'_correction_in_r²SCAN_eV": 0.12}, {"charge": "0", "searched_without": "any start from the hydroxyl beside trapped electrons, which with one electron may be a form too, and the lowest", "starting_structures": "2, of which 1 trapped their charge elsewhere in the film and 1 gave electrons to the conduction band"}, {"charge": "−1", "searched_as": "H⁻ on metal", "starting_structures": "46, of which 5 went to another place or bonding", "hydrogen_is": "H on metal", "hydrogen": [{"nearest_O_Å": 2.495, "its_metals": "Zn at 1.70 Å (3 O), Ga at 1.72 Å (4 O)", "Bader_charge_e": -0.47}], "from_the_chosen_site_Å": 2.38, "film's_change": {"furthest_move": "Zn by 1.40 Å", "move_over_0.5_Å": "4 Zn, 1 O and 1 Ga", "bonds_broken": "1 Ga–O and 4 Zn–O", "bonds_made": "5 Zn–O"}, "atoms_within_3.5_Å_xyz": "H 0.00 0.00 0.00; Zn 1.61 -0.54 0.06; Ga -0.87 0.90 -1.18; O -1.17 -0.74 -2.07; O 0.52 2.32 -0.90; O -0.35 1.88 1.79; Ga 1.20 2.26 0.88; Zn -0.77 -2.14 1.55; O 1.32 -2.16 1.17; O -2.47 1.33 -0.32; O 2.53 0.98 0.82; O 2.13 -1.05 -1.73; Zn 0.54 -1.44 -2.67; O -2.46 -1.81 0.65; Ga -2.03 2.42 1.12; Zn 0.11 0.57 3.33; Zn -2.53 -1.88 -1.29; O -0.43 -3.30 -0.85", "H's_wavenumbers_cm⁻¹": [1568, 918, 820], "highest_filled_Kohn–Sham_level_with_over_8%_on_H,_where_near_or_over_the_valence_edge_eV": {"HSE06": -2.7, "DD-PBE0": -3.91, "HISS": -3.58, "HSE06, relaxed": -2.71}, "formation_energy_eV": {"r²SCAN": 0.5, "HSE06": 0.3, "DD-PBE0": -0.21, "HISS": -0.01, "HSE06, relaxed": 0.28}, "of_which_the_images'_correction_in_r²SCAN_eV": 0.09}, {"charge": "−1", "searched_as": "a hydroxyl beside two trapped electrons", "starting_structures": "84, of which 9 gave electrons to the conduction band, 22 went to another place or bonding and 1 trapped their charge elsewhere in the film", "hydrogen_is": "a hydroxyl", "hydrogen": [{"nearest_O_Å": 0.974, "next_O_Å": 2.0, "between_those_O_Å": 2.86, "nearest_O's_metals": "Ga at 1.94 Å (3 O), Ga at 1.99 Å (5 O)", "Bader_charge_e": 0.59}], "trapped_electrons": {"of_the_highest_filled_level": "Ga with 3 O has 23% (and gains 0.73 e), Zn with 3 O has 20% (and gains 0.42 e)", "closest_of_those_metals": "Ga–Zn at 2.44 Å, against 3.19 in the perfect film"}, "from_the_chosen_site_Å": 3.22, "film's_change": {"furthest_move": "O by 2.84 Å", "move_over_0.5_Å": "3 O, 2 Zn and 1 Ga", "bonds_broken": "2 Ga–O and 3 Zn–O", "bonds_made": "1 Ga–O and 7 Zn–O"}, "atoms_within_3.5_Å_xyz": "H 0.00 0.00 0.00; O -0.11 -0.97 -0.07; O 0.33 1.54 1.23; Ga -2.01 -1.12 -0.42; O 2.46 -0.30 0.18; Ga 1.78 0.55 1.68; Ga 1.62 -1.85 -0.55; O -2.05 0.47 -1.45; Zn -1.43 1.45 2.16; O 1.11 -1.81 -2.45; O 1.39 -0.81 2.89; Zn -1.27 1.01 -3.07", "H's_wavenumbers_cm⁻¹": [3562, 1145, 615], "trapped_electrons'_Kohn–Sham_level_eV": {"r²SCAN": -0.54, "HSE06": -1.23, "DD-PBE0": -2.29, "HISS": -1.77, "HSE06, relaxed": -1.24}, "formation_energy_eV": {"r²SCAN": 0.54, "HSE06": 0.39, "DD-PBE0": -0.06, "HISS": 0.3, "HSE06, relaxed": 0.37}, "of_which_the_images'_correction_in_r²SCAN_eV": 0.1, "relaxed_at_+1,_in_r²SCAN_at_the_lower_cutoff": {"over_the_form_given_at_+1_eV": 0.63, "film's_furthest_atom_from_its_first_place_Å": 3.07}}], "level_(+1/−1)_from_the_conduction_edge_eV": {"r²SCAN": 0.68, "HSE06": 0.45, "DD-PBE0": -0.06, "HISS": 0.08, "HSE06, relaxed": 0.44}, "that_level_with_each_form_at_−1_eV": {"searched as H⁻ on metal": {"r²SCAN": 0.68, "HSE06": 0.45, "DD-PBE0": -0.06, "HISS": 0.08, "HSE06, relaxed": 0.44}, "searched as a hydroxyl beside two trapped electrons": {"r²SCAN": 0.7, "HSE06": 0.5, "DD-PBE0": 0.01, "HISS": 0.23, "HSE06, relaxed": 0.48}}, "stable_charge_at_the_conduction_edge,_before_any_hop": {"r²SCAN": "+1", "HSE06": "+1", "DD-PBE0": "−1", "HISS": "+1", "HSE06, relaxed": "+1"}, "those_methods_agree_on_it": false, "notes": ["Adding this defect and undoing it lowered the cell by 0.07 eV in r²SCAN, so the search began again from the lower cell, in which the chosen O may have moved, and all values are counted from that.", "At charge +1, it settled outside the places or the bonding that were searched, and the values are for where it went.", "At charge +1, the film doesn't go back once the defect is undone, but in r²SCAN stays 0.36 eV over where it began."], "note_on_the_runs": "A run of rough relaxations has up to four, with the time of all and the steps of the longest.", "run_times": ["rough r²SCAN relaxations of a search, in our DFT code, 63 runs (156 to 157 atoms): 60 to 1,651 s each on 4 vCPUs (AMD EPYC, Intel Xeon).", "relaxations with a learned potential, and not DFT, 4 runs (157 atoms): 4 to 7 s each on one shared H100.", "r²SCAN relaxation and single point, in our DFT code, 3 runs (156 to 157 atoms): 159 to 750 s each on 8 vCPUs (AMD EPYC, Intel Xeon).", "rough r²SCAN relaxations of a search, in our DFT code, 26 runs (156 to 157 atoms): 8 to 47 s each on one H100.", "r²SCAN relaxation and single point, in our DFT code, 5 runs (156 to 157 atoms): 15 to 30 s each on one H100.", "single points in HSE06, DD-PBE0, HISS, with the search for lower states, in our DFT code, 4 runs (156 to 157 atoms): 36 to 60 s each on one H100.", "HSE06 relaxation and single point, in our DFT code, 4 runs (156 to 157 atoms): 20 to 25 s each on one H100.", "r²SCAN force constants by finite differences, in our DFT code, 3 runs (157 atoms): 135 to 695 s each on 8 vCPUs (AMD EPYC, AMD EPYC 9755).", "the molecule H₂ in each method, in our DFT code (2 atoms): 42 s on one H200.", "single points in r²SCAN, HSE06, DD-PBE0, HISS, with the search for lower states, in our DFT code (156 atoms): 107 s on one H100.", "single points in HSE06, with the search for lower states, in our DFT code (156 atoms): 32 s on one H100."]}